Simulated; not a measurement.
{"formula": "Sc4Ru5In", "space_group": "P4/mmm", "property": "orbital make-up of the electronic states", "method": {"name": "r²SCAN, with Löwdin's projections of the states", "program": "our DFT code", "known_error": "In our tests on 61 crystals, our DFT code and VASP agreed within 0.05 eV on a centre and 1 point on a share nine times in ten, but another choice of orbitals often changes a share by 10 to 60% of itself, and typically moves a centre by 0.1 eV, or by 0.3 for an early metal's d and 0.7 for a metal's p."}, "notes": ["Our DFT code projects the states on free atoms' orbitals, made orthogonal by Löwdin's method, and our own script averages over energy, so counts and shares are approximate.", "A shell's centre is the mean energy of the middle 80% of its filled states, over all its element's atoms, and its marks are the means around their 10% and 90% points. Its count includes its share of the bonds, so a formally empty shell has one too.", "Energies are from the Fermi level, and states are counted down to −12 eV, or −17 for Sc 3d, In 5s and In 5p. A shell may have gaps between its marks, so its centre is a mean and needn't be a level. Weight in a distant band can pull a mark far out, and the centre too.", "Densities of states are of both spins, and are converged to about 5%, except beside narrow peaks and in dips. Those at the Fermi level are averaged over about 0.1 eV, so beside a steep edge they take in its tail.", "The rest of the states lies in shells that aren't named, such as most elements' outer s, or in no orbital, as between the atoms. Most metals' empty p shells aren't projected on, so their neighbours' counts and shares take in part of that weight.", "The d shell of Sc is wide enough to take in part of the neighbours' states, so its weight in the filled states and at the Fermi level can be too high.", "These states are calculated without spin–orbit coupling, which would split In 5p."], "structure": {"cell": {"a": 3.206, "c": 15.887}, "sites": [["Sc", "2g", 0, 0, 0.1002], ["Sc", "2g", 0, 0, 0.3011], ["Ru", "1c", 0.5, 0.5, 0], ["Ru", "2h", 0.5, 0.5, 0.2002], ["Ru", "2h", 0.5, 0.5, 0.3995], ["In", "1b", 0, 0, 0.5]], "relaxed_in": "r²SCAN", "starting_structure": "a calculated one from the Alexandria database"}, "values": {"filled_shells": {"Sc 3d": {"electrons_per_atom": 1.8, "centre_eV": -1.76, "lower_mark_eV": -3.1, "upper_mark_eV": -0.4}, "Ru 4d": {"electrons_per_atom": 7.6, "centre_eV": -1.6, "lower_mark_eV": -3.0, "upper_mark_eV": -0.4}, "In 5s": {"electrons_per_atom": 1.0, "centre_eV": -6.2, "lower_mark_eV": -8.3, "upper_mark_eV": -2.5}, "In 5p": {"electrons_per_atom": 2.1, "centre_eV": -3.2, "lower_mark_eV": -6.5, "upper_mark_eV": -0.7}}, "states_at_the_fermi_level_per_eV_per_atom": 0.82, "mean_states_per_eV_per_atom_in_ranges_from_the_fermi_level": {"−1.5 to 0 eV": 1.54, "−0.3 to 0 eV": 1.2, "0 to 0.3 eV": 0.57, "0 to 1.5 eV": 0.33}, "shares_at_the_fermi_level_percent": {"Ru 4d": 68, "Sc 3d": 15, "In 5p": 3, "the rest": 14}, "states_at_the_fermi_level_per_eV_per_atom_of_its_element": {"Sc 3d": 0.31, "Ru 4d": 1.12, "In 5s": 0.038, "In 5p": 0.23}}, "ground_state": {"method": "r²SCAN", "program": "our DFT code", "energy_above_hull_meV_per_atom": 56, "magnetic_order": "none"}, "notes_on_the_results": {"notes": ["Within 1.5 eV of the Fermi level the density of states, per eV and atom and averaged over about 0.1 eV, is highest (1.72) at −0.65 eV. Within 1.5 eV of the Fermi level it is lowest (0.11) at +1.30 eV."]}, "run_times": {"this_property": ["Our DFT code, r²SCAN single point with density of states (10 atoms, 363 k-points, 2,000-point k-mesh for the density of states): 14 s on 16 vCPUs (AMD EPYC)."]}}